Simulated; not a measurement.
{"formula": "Pd8Ga2Te", "space_group": "C2/m", "property": "Bader charges", "method": {"name": "r²SCAN, with Bader's analysis of the density", "program": "our DFT code", "known_error": "In our tests on over 100 crystals, our DFT code's and VASP's mean charges of an element differed by 0.01 e in the median, and by about 0.3 e at most, in perchlorates, where our DFT code's match a calculation with all the electrons."}, "notes": ["Sites are numbered by element in the order of the structure's list, and are given only where an element's atoms differ by 0.05 e or more.", "A Bader charge is not an oxidation state: in a salt it's usually smaller, and in an alloy it also counts how the atoms share the space.", "Our own script averages the atoms' charges, and gives any maximum of the density on a bond between two like atoms of a non-metal or metalloid to those atoms.", "Electrons between the atoms, as in an electride, count as an atom's unless the density has a maximum there.", "The values leave out spin–orbit coupling."], "values": {"mean_charges_e": {"Pd": -0.21, "Ga": 0.68, "Te": 0.32}, "charges_of_unlike_sites_e": {"Pd1": -0.19, "Pd2": -0.25, "Pd3": -0.21, "Pd4": -0.18}, "mean_basin_volumes_Å3": {"Pd": 16.5, "Ga": 11.1, "Te": 19.4}}, "structure": {"cell": {"a": 14.762, "b": 4.05, "c": 6.15, "beta": 109.06}, "sites": [["Pd", "4i", 0.0961, 0, 0.4674], ["Pd", "4i", 0.1718, 0, 0.9466], ["Pd", "4i", 0.306, 0, 0.7108], ["Pd", "4i", 0.4687, 0, 0.252], ["Ga", "4i", 0.3087, 0, 0.3122], ["Te", "2a", 0, 0, 0]], "relaxed_in": "r²SCAN", "starting_structure": "a calculated one from the Alexandria database"}, "ground_state": {"method": "r²SCAN", "program": "our DFT code", "energy_above_hull_meV_per_atom": 16, "magnetic_order": "none"}, "run_times": {"this_property": ["Our DFT code, r²SCAN single point with Bader charges (11 atoms, 512 k-points): 21 s on 16 vCPUs (AMD EPYC)."]}}